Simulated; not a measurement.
{"formula": "Ba2Pd3Ge5", "space_group": "Ibam", "property": "Bader charges", "method": {"name": "r²SCAN, with Bader's analysis of the density", "program": "our DFT code", "known_error": "In our tests on over 100 crystals, our DFT code's and VASP's mean charges of an element differed by 0.01 e in the median, and by about 0.3 e at most, in perchlorates, where our DFT code's match a calculation with all the electrons."}, "notes": ["Sites are numbered by element in the order of the structure's list, and are given only where an element's atoms differ by 0.05 e or more.", "A Bader charge is not an oxidation state: in a salt it's usually smaller, and in an alloy it also counts how the atoms share the space.", "Our own script averages the atoms' charges, and gives any maximum of the density on a bond between two like atoms of a non-metal or metalloid to those atoms.", "Electrons between the atoms, as in an electride, count as an atom's unless the density has a maximum there."], "values": {"mean_charges_e": {"Ba": 1.25, "Pd": -0.62, "Ge": -0.13}, "charges_of_unlike_sites_e": {"Pd1": -0.5, "Pd2": -0.68, "Ge1": -0.03, "Ge2": -0.11, "Ge3": -0.19}, "mean_basin_volumes_Å3": {"Ba": 24.5, "Pd": 21.3, "Ge": 19.9}}, "structure": {"cell": {"a": 10.538, "b": 12.731, "c": 6.34}, "sites": [["Ba", "8j", 0.2411, 0.3726, 0], ["Pd", "4a", 0, 0, 0.25], ["Pd", "8j", 0.1143, 0.6312, 0], ["Ge", "4b", 0.5, 0, 0.25], ["Ge", "8g", 0, 0.2419, 0.25], ["Ge", "8j", 0.1345, 0.1159, 0]], "relaxed_in": "r²SCAN", "starting_structure": "a calculated one from the Alexandria database"}, "ground_state": {"method": "r²SCAN", "program": "our DFT code", "energy_above_hull_meV_per_atom": 26, "magnetic_order": "none"}, "run_times": {"this_property": ["Our DFT code, r²SCAN single point with Bader charges (20 atoms, 256 k-points): 32 s on 16 vCPUs (AMD EPYC)."]}}